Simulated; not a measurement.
{"formula": "InCrWO6", "space_group": "P-31c", "property": "magnetic ordering temperature, exchange couplings and magnons", "method": {"name": "r²SCAN+U (U = 1 eV on Cr and 3 eV on W) fit to collinear orders' energies, with a classical Monte Carlo", "program": "The DFT code and UppASD 6.0.2", "known_error": "On oxides and fluorides with a U it was mostly too low, and came within a quarter of the measured ordering temperature for 7 of 9 in our first test but only 1 of 11 in a second, where it gave 0.1 to 2 times the measured one, and it was far too high for a ferromagnetic iodide."}, "notes": ["The couplings are from the energies of collinear orders, with the relaxed crystal held. 11 runs were made, in cells of up to 36 atoms. The k-meshes have 24 to 48 points.", "The magnons are from linear spin-wave theory without anisotropy.", "The Curie–Weiss temperature is much rougher than an ordering temperature, and can have the wrong sign where couplings compete.", "A coupling's neighbours are the number of such pairs that an atom of its first site has, on average.", "With the same couplings, quantum spins S would have mean-field and Curie–Weiss temperatures (S + 1)/S times as large as these classical ones.", "With a U the couplings and magnons may still be too strong. Classical spins order too low, which can hide that in the temperature.", "The values leave out spin–orbit coupling.", "The remaining notes are on the crystal's structure and ground state.", "In our tests on oxides, the gap in r²SCAN with a U missed measured ones by 0.5 eV on average, and was about as often too wide as too narrow.", "r²SCAN+U can choose the wrong magnetic order, or give one to a crystal that really has none."], "values": {"neel_temperature_K": 9.5, "mean_field_temperature_K": 13, "curie_weiss_temperature_K": 8.3, "model_keeps_the_order": true, "magnon_bandwidth_meV": 3.1, "fastest_magnon_speed_km_per_s": 0.48, "slowest_magnon_speed_km_per_s": 0.28, "mean_spins_with_what_they_induce_μB": {"Cr": 3.0}, "chief_couplings": [{"pair": "Cr–Cr", "distance_Å": 5.06, "neighbours": 6, "spins": "parallel", "J_meV": 0.46}, {"pair": "Cr–Cr", "distance_Å": 5.46, "neighbours": 6, "spins": "opposed", "J_meV": -0.11}, {"pair": "Cr–Cr", "distance_Å": 7.44, "neighbours": 6, "spins": "opposed", "J_meV": 0.01}]}, "structure": {"cell": {"a": 5.061, "c": 9.218}, "sites": [["In", "2b", 0, 0, 0], ["Cr", "2c", "1/3", "2/3", 0.25], ["W", "2d", "2/3", "1/3", 0.25], ["O", "12i", 0.0097, 0.358, 0.6356]], "relaxed_in": "r²SCAN+U (U = 1 eV on Cr and 3 eV on W)", "starting_structure": "a calculated one from the Alexandria database"}, "ground_state": {"method": "r²SCAN+U", "program": "dft", "energy_above_hull_meV_per_atom": 10, "magnetic_order": "antiferromagnetic"}, "notes_on_the_results": {"notes": ["They are fitted to E = −Σ J e·e over pairs of unit vectors, so a positive J favours parallel spins. There are 4 couplings, out to 9.2 Å, which take in those of longer bonds. Of the couplings, 1 is too small to tell from none, and taken as none. The fit has no separate term for 3 bonds within that reach. The fit misses the energies by 0.00 meV per spin, where those energies span 2.3 meV per spin.", "All of one atom's couplings add up to: Cr +3.34 meV. In such a sum each counts as positive where it favours this order. In the model, parallel spins lie 0.59 meV per spin above this order, with the structure held.", "In the model this order is stable against every small turn, so no spiral, canting or other order lies lower."]}, "run_times": {"this_property": ["r²SCAN+U single point, 2 runs (18 atoms, 48 k-points, spin-polarised): 9 to 17 s each on 4 vCPUs (AMD EPYC).", "r²SCAN+U single point, 9 runs (36 atoms, spin-polarised): from 10 s to 20 s (both of those: 24 k-points) on 16 vCPUs (AMD EPYC), summing to 2.0 min.", "UppASD, classical Heisenberg Monte Carlo temperature scan with the model's ground state and spin waves (2 spins and 18 couplings per cell, supercells of some thousands of spins): 20 s on 16 vCPUs (AMD EPYC).", "Together these used 40 vCPU-minutes."]}}